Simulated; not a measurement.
{"formula": "Zn2PN3", "space_group": "Cmc2_1", "property": "the band gap in the modified Becke–Johnson potential, a semilocal stand-in for a hybrid", "method": {"name": "the mBJ potential, starting from the crystal as relaxed in r²SCAN", "program": "VASP 6.6.1", "run_in": "mBJ", "in_general": "Tran and Blaha's potential (2009) is made for gaps. It is self-consistent on the ground state's structure and magnetic order, without spin–orbit coupling. In our tests against measured gaps, it erred by 0.2 eV without bias for 29 common s–p semiconductors, where r²SCAN was 0.55 too low. mBJ averaged 0.7 too low for wide-gap insulators, 0.4 for empty d shells and 1.3 for copper(I). Open d shells can be far off. VASP gives the potential and its levels, and our own scripts find the band edges.", "caveats": ["The authors of mBJ fitted its two parameters to the measured band gaps of 23 solids, and this crystal may have been among them."]}, "values": {"band_gap_in_mBJ_in_eV": 3.81, "excess_of_the_least_direct_gap_over_the_band_gap_in_mBJ_in_eV": 0.76}, "structure": {"cell": {"a": 9.329, "b": 5.448, "c": 4.931}, "sites": [["Zn", "8b", 0.165, 0.1593, 0], ["P", "4a", 0, 0.3401, 0.4871], ["N", "4a", 0, 0.3811, 0.8335], ["N", "8b", 0.1445, 0.1958, 0.4043]], "relaxed_in": "r²SCAN", "starting_structure": "a calculated one from the Materials Project"}, "notes_on_the_results": {"notes": ["Band gap in mBJ, by VASP, on the structure that r²SCAN gave: 3.81 eV, indirect, from a point near k = (1, 0.32, 0) to Γ. The least direct gap is 4.58 eV, at Γ. Here k is in the reciprocal axes of the conventional cell.", "The potential's strength c, which follows from the cell's mean of |∇ρ|/ρ, is 1.34. Becke and Johnson's own potential has c = 1.", "Band gap in r²SCAN itself, by our DFT code in the ground state: 3.12 eV, indirect, from a point near k = (1, 0.32, 0) to Γ."]}, "run_times": {"this_calculation": ["VASP, mBJ ground state and band-edge search (12 atoms, 72 k-points): 2.2 min on 16 vCPUs (AMD EPYC)."]}}